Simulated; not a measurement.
{"formula": "Sr2GeSi", "space_group": "P2_1/m", "property": "electric field gradients and quadrupole couplings", "method": {"name": "r²SCAN", "program": "dft", "known_error": "In our tests on 74 crystals, 83 quadrupole couplings of various elements lay typically 10% from the measured ones, and within 25% four times in five, though small ones can be far off."}, "notes": ["The gradients are for atoms at rest. Vzz is the tensor's principal value of largest size. A coupling is the size of eQVzz/h, for the isotope's tabulated quadrupole moment Q (Stone, IAEA, INDC(NDS)-0833, 2021). A site's number counts its element's sites in the structure's order."], "caution": "Some of these results are doubtful; see the notes after them.", "values": {"sites": {"Sr1": {"Vzz_1e21_V_per_m2": -1.81, "asymmetry": 0.76, "isotope": "87Sr", "quadrupole_coupling_size_MHz": 13.4, "highest_NQR_line_MHz": 2.12}, "Sr2": {"Vzz_1e21_V_per_m2": -1.68, "asymmetry": 0.52, "isotope": "87Sr", "quadrupole_coupling_size_MHz": 12.4, "highest_NQR_line_MHz": 2.02}, "Ge": {"Vzz_1e21_V_per_m2": -10.6, "asymmetry": 0.76, "Vzz_axis": "at 90° to its shortest bond (to Si)", "isotope": "73Ge", "quadrupole_coupling_size_MHz": 50.5, "highest_NQR_line_MHz": 8.01}, "Si": {"Vzz_1e21_V_per_m2": -4.4, "asymmetry": 0.79}}}, "structure": {"cell": {"a": 6.172, "b": 4.115, "c": 9.201, "beta": 105.06}, "sites": [["Sr", "2e", 0.2048, 0.25, 0.4301], ["Sr", "2e", 0.7083, 0.25, 0.9322], ["Ge", "2e", 0.6476, 0.25, 0.2838], ["Si", "2e", 0.1507, 0.25, 0.7827]], "relaxed_in": "r²SCAN", "starting_structure": "a calculated one from the Alexandria database"}, "ground_state": {"method": "r²SCAN", "program": "dft", "energy_above_hull_meV_per_atom": 6, "magnetic_order": "none"}, "notes_on_the_results": {"notes": ["By Löwdin's projections, Ge's p orbital along the axis of Vzz holds 1.19 electrons, and the two across it 0.92 each on average. These counts move charge from anions to cations, so they compare only between sites with like neighbours, and to about 0.03 electron. In our tests such counts followed large changes of a gradient, but not always those of about 10%.", "At Sr1, Sr2 and Si, a coarser mesh of k-points may change the gradient by up to a quarter, or by 0.04 × 10²¹ V/m² where it is small."]}, "run_times": {"this_property": ["r²SCAN single point with electric field gradients, 2 runs (8 atoms): 12 s (864 k-points) and 25 s (1,764 k-points) on 16 vCPUs (AMD EPYC).", "r²SCAN single point (8 atoms, 384 k-points): 11 s on 16 vCPUs (AMD EPYC).", "Together these used 13 vCPU-minutes."]}}